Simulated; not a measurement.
{"formula": "Hf5Zr2Co2Pd", "space_group": "P4/mbm", "property": "relaxed structure and formation energy", "method": {"name": "r²SCAN", "program": "dft", "known_error": "On alloys and other crystals with few anions or none in our tests, it missed measured formation enthalpies by 0.05 eV per atom and volumes by 1.5% on average. Its competing phases and elements may have used any of our builds. Put on one zero, their energies agreed within 0.13 meV per atom in nine of ten, but about one magnetic run in fifty ended in another state."}, "notes": ["A learned potential took the relaxation's first steps, and DFT finished it. No distortion of lower symmetry was looked for, except any that an order of spins or orbitals brings, so the crystal may be unstable against one.", "The values with spin–orbit coupling rest on a further run, with no atom moved. All the others leave it out.", "The hull is built from a list of measured and predicted phases of these elements, in the same method. Most of those were relaxed by a learned potential and then loosely by DFT, which in a few left the potential's cell as it was.", "In our tests the cohesive energies of 22 transition metals missed by 0.4 eV per atom on average, and a compound carries its elements' errors in proportion.", "The states at the Fermi level are averaged over about 0.1 eV.", "A label such as Hf1 counts that element's sites, in the structure's order.", "Our list of phases has no other structure of this formula, so none was compared.", "r²SCAN puts the magnetic metals Cr, Fe and Co too low in energy beside many of their compounds, so one that has been made can seem unstable, most of all where that element is among its competing phases. In our tests, the formation energies of CoSb, Co₂P, Zr₂Co, HfCo₂, FeGe, FeSi and Cr₃Si lay about 0.1 to 0.2 eV per atom above measured ones, but those of Pt's alloys with Cr or Fe (CrPt₃, FePt, FePt₃ and Fe₃Pt) lay about as far below."], "values": {"formation_energy_eV_per_atom": -0.29, "energy_above_hull_meV_per_atom": 38, "cohesive_energy_eV_per_atom": 5.96, "band_gap_eV": 0.0, "states_at_fermi_level_per_eV_per_atom": 0.97, "unenhanced_sommerfeld_coefficient_mJ_per_K2_per_mol_of_atoms": 2.3, "density_g_per_cm3": 11.22, "volume_Å3_per_atom": 19.24, "magnetic_order": "none", "formation_energy_with_spin_orbit_eV_per_atom": -0.298, "band_gap_with_spin_orbit_eV": 0.0, "states_at_fermi_level_with_spin_orbit_per_eV_per_atom": 0.97, "dimensions_of_bonding": 3, "is_polar": false, "nearest_neighbours_Å": {"Hf–Co": 2.52, "Hf–Pd": 2.86, "Zr–Co": 2.96}, "neighbours": {"Hf1": "4 Co at 2.57 Å, 4 Zr at 3.18 Å and 6 Hf at 3.25 Å", "Hf2": "2 Co at 2.52 Å (80° apart), 2 Pd at 2.86 Å, 5 Hf (3 at 3.25 and 2 at 3.32 Å) and 4 Zr at 3.30 Å", "Zr": "3 Co (1 at 2.96 and 2 at 3.39 Å), 10 Hf (2 at 3.18 and 8 at 3.30 Å) and 2 Zr at 3.25 Å", "Co": "6 Hf (4 at 2.52 and 2 at 2.57 Å), 3 Zr (1 at 2.96 and 2 at 3.39 Å) and 2 Co at 3.25 Å", "Pd": "8 Hf at 2.86 Å and 2 Pd at 3.25 Å"}, "lowest_mixture_of_other_formulas": [{"formula": "HfCo", "space_group": "Pm-3m", "share_of_atoms": 0.4, "formation_energy_eV_per_atom": -0.412, "structure_is_from": "the Materials Project"}, {"formula": "Hf2Pd", "space_group": "I4/mmm", "share_of_atoms": 0.3, "formation_energy_eV_per_atom": -0.514, "structure_is_from": "the Materials Project"}, {"formula": "HfZr2", "space_group": "P6/mmm", "share_of_atoms": 0.3, "formation_energy_eV_per_atom": -0.03, "structure_is_from": "OQMD"}], "energy_above_that_mixture_meV_per_atom": 38}, "structure": {"cell": {"a": 10.882, "c": 3.249}, "sites": [["Hf", "2c", 0, 0.5, 0.5], ["Hf", "8j", 0.06, 0.2073, 0.5], ["Zr", "4g", 0.178, 0.678, 0], ["Co", "4g", 0.3704, 0.8704, 0], ["Pd", "2a", 0, 0, 0]], "relaxed_in": "r²SCAN", "before_relaxation": {"source": "a calculated one from the Alexandria database", "space_group": "P4/mbm", "cell": {"a": 10.914, "c": 3.261}, "sites": [["Hf", "2c", 0, 0.5, 0.5], ["Hf", "8j", 0.0591, 0.2074, 0.5], ["Zr", "4g", 0.178, 0.678, 0], ["Co", "4g", 0.3703, 0.8703, 0], ["Pd", "2a", 0, 0, 0]]}}, "notes_on_the_results": {"notes": ["The formation energy is relative to hcp Hf, ω-Zr (lower in r²SCAN than its usual form), ferromagnetic fcc Co (lower in r²SCAN than its usual form) and fcc Pd (ferromagnetic in r²SCAN, unlike the real metal; the moments lower that metal by about 10 meV per Pd atom).", "No lower state came from starting with parallel or opposed spins."]}, "run_times": {"relaxation_and_ground_state": ["The learned potential PET-OMat, first guess at the structure, which DFT may not use (20 atoms): 7 s on 4 vCPUs (AMD EPYC).", "r²SCAN single point, 2 runs (20 atoms): 72 s (108 k-points, light settings) and 1.8 min (32 k-points, spin-polarised) on 4 vCPUs (Intel Xeon).", "r²SCAN single point, 14 runs: from 29 s (20 atoms, 108 k-points, spin-polarised, light settings) to 2.3 min (40 atoms, 54 k-points, spin-polarised, light settings) on 16 vCPUs, summing to 16 min.", "r²SCAN relaxation, 2 runs (20 atoms): 39 s (108 k-points, 5 steps) and 2.3 min (256 k-points, 4 steps) on 16 vCPUs (Intel Xeon).", "r²SCAN single point with band energies (20 atoms, 108 k-points, bands at 90 k-points): 42 s on 16 vCPUs (Intel Xeon).", "r²SCAN single point with density of states (20 atoms, 81 k-points, 648-point k-mesh for the density of states): 41 s on 16 vCPUs (Intel Xeon).", "r²SCAN+SOC single point with density of states (20 atoms, 81 k-points, 648-point k-mesh for the density of states): 3.0 min on 16 vCPUs (Intel Xeon).", "Together these used 6.4 vCPU-hours."]}}